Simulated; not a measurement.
{"material": "amorphous SiO₂/largely crystalline HfO₂ with an oxide layer of 75% Mo and 25% Pa", "family": "dipole layers between amorphous silica and largely crystalline hafnia", "design": {"dopant": "Pa", "codopant": "Mo", "share": 75}, "added_cations_1e14_per_cm2": {"Mo": 5.44, "Pa": 1.81}, "method": "Learned potentials made this structure. NEP89 quenched the two films, and PET-MAD relaxed them, and then, with every mass set to 25 u, melted the middle of the stack at 5000 K, held it at 3200 K for 4.5 ps, cooled it to 1400 K in 9 ps and then to 100 K, and relaxed it. r²SCAN at 500 eV (PAW, Γ point, dipole correction) then relaxed it for up to 12 steps, towards 0.12 eV/Å. Atoms tagged 0 stayed where the potentials put them, and those tagged 2 moved as one body. The undoped stacks' and crystalline oxides' values were calculated beforehand in the DFT code, with the same PAW files. A threshold shift is the vacuum step of a blank, which is the same stack with a layer of HfO₂, less this stack's.", "check_against_measurements": "This method missed its check: for six elements, differences between mean shifts were 0.32 V off, where 0.25 was allowed and predicting no change gives 0.44. That supports a large change's direction, and not its size. The other quantities are unchecked. No measured shift was compared for Mo. No measured shift was compared for Pa.", "limits": "There is no silicon channel, gate metal or fixed charge, and the layer was put at the interface by hand. The potentials have no explicit long-range electrostatics. PET-MAD's energies favour large dipoles more than r²SCAN's do, so it probably exaggerates differences between layers. The slab's free faces can set its gap. The melt's height is fixed by an assumed volume for each oxide, which the added thickness mostly repeats.", "note": "This is one small glass. Its step scatters from glass to glass by 0.6 to 1.2 V, depending on the layer, so only the mean of many is a prediction. A state's shares are as the DFT code divides it among the atoms, and another division would give other shares.", "zero_of_the_shifts": "The blank only adds HfO₂ to HfO₂, which should shift nothing, yet its vacuum step lies 0.26 ± 0.05 V from that of the stack with no layer, for an unknown cause. So the zero of these shifts is unsure by about that much, and those from the blank were mostly more negative than the measured ones. This layer's mean shift is negative from the blank and positive from the stack with no layer, so the calculation doesn't show which way it moves a threshold.", "threshold_shift_of_all_cells_V": {"mean": -0.238, "standard_error": 0.08, "cells": 124, "mean_from_the_stack_with_no_layer": 0.026}, "r2SCAN": {"vacuum_step_hafnia_less_silica_eV": 0.524, "slab_gap_eV": 0.761, "highest_filled_state_shares": {"Si": 0.0, "O": 0.95, "Hf": 0.05, "Mo": 0.0, "Pa": 0.0}, "lowest_empty_state_shares": {"Si": 0.03, "O": 0.37, "Hf": 0.0, "Mo": 0.59, "Pa": 0.0}, "threshold_shift_V": -2.545, "largest_force_left_eV_per_angstrom": 0.102, "dopants": {"Mo": {"effective_coordination_number": 3.8, "oxygen_bond_angstrom": 1.775, "share_of_its_oxygens_on_Si": 0.13, "share_of_its_oxygens_on_Hf": 0.26}, "Pa": {"effective_coordination_number": 6.48, "oxygen_bond_angstrom": 2.224, "share_of_its_oxygens_on_Si": 0.21, "share_of_its_oxygens_on_Hf": 0.43}}, "Si_O_Si_bridges": 45, "oxygens_on_one_Si": 6, "O_O_bonds": 0}, "structure_from_the_learned_potentials": {"cell_angstrom": [10.5, 10.5, 31.0], "elements": "Si O O Si O O Si O O O O O O O O O O O Si Si O Si O O O O Si Si O O Si O O Si Si O Si O Si Si O O O O Si Si O O O O O O O Si Si O O O Si Si Si O O Si O O O Si O O O Si O Hf Hf O Hf O O O Hf O O Hf O O O O O O Hf Hf Hf O O O O Hf O Hf Hf O O Hf Hf O O Hf O Hf Hf O Hf O Hf O Hf O O O O O Hf O O Hf O O O Hf O O O O O O O O O O O Hf O Hf Mo O Mo O O O O O O O O O O O O O Mo O Mo O O O Mo O O Pa O Pa O Mo O", "tags": "1101100101110010011011110110010001000101000001111001001000110110100010101112221221122122211212112222111212211222211211112211221211212112212211121111111111111111111111111111111", "positions_angstrom": [[4.368, 9.472, 11.677], [3.615, 6.652, 10.021], [6.627, 9.704, 5.628], [9.339, 1.542, 11.214], [1.602, 1.235, 12.08], [6.718, 4.893, 7.822], [4.509, 2.993, 8.535], [5.88, 2.936, 9.386], [7.6, 8.615, 7.92], [9.681, 1.518, 12.799], [5.633, 5.62, 11.691], [6.88, 9.677, 10.172], [5.556, 5.339, 5.484], [1.045, 4.351, 6.145], [4.081, 9.82, 10.118], [8.348, 3.036, 8.485], [1.243, 9.675, 5.759], [7.612, 4.573, 10.407], [2.002, 4.566, 12.31], [0.204, 8.68, 6.535], [4.788, 7.941, 11.927], [7.028, 10.45, 11.58], [3.01, 9.597, 12.52], [8.436, 6.18, 12.057], [4.457, 6.346, 7.604], [7.703, 1.375, 11.288], [4.246, 6.481, 11.51], [7.862, 9.688, 6.704], [9.864, 2.401, 6.448], [1.867, 3.921, 10.822], [4.021, 10.445, 8.644], [7.293, 3.114, 6.037], [2.915, 6.08, 5.511], [0.525, 3.801, 9.92], [3.371, 5.82, 8.667], [4.822, 3.277, 6.955], [7.117, 3.914, 9.065], [9.821, 0.42, 10.086], [1.555, 5.878, 6.401], [7.108, 5.912, 11.109], [3.652, 4.265, 9.084], [3.831, 10.454, 5.524], [1.917, 5.953, 7.982], [3.85, 1.557, 8.734], [6.113, 4.17, 6.483], [1.606, 10.166, 12.007], [6.983, 7.085, 10.011], [10.321, 5.326, 10.09], [5.554, 10.448, 12.23], [1.891, 1.73, 6.377], [5.171, 9.845, 7.663], [2.343, 3.479, 13.423], [8.015, 0.734, 7.193], [0.844, 2.901, 6.881], [10.015, 5.862, 11.6], [9.223, 9.119, 6.027], [2.683, 10.059, 7.809], [0.941, 3.118, 8.495], [10.432, 9.461, 9.645], [7.662, 8.445, 9.502], [2.395, 0.167, 6.322], [3.062, 5.794, 12.368], [9.186, 0.253, 18.072], [8.362, 2.306, 7.014], [1.229, 9.385, 10.615], [4.749, 7.971, 5.605], [0.517, 7.113, 6.143], [4.431, 6.442, 5.99], [9.202, 8.444, 10.053], [0.293, 8.938, 8.142], [9.901, 2.924, 10.659], [5.069, 9.499, 6.064], [2.272, 0.368, 21.626], [6.38, 2.064, 21.386], [9.018, 0.187, 20.241], [3.624, 9.095, 23.696], [4.742, 7.346, 23.985], [6.106, 0.343, 25.457], [2.268, 7.258, 21.63], [3.623, 5.6, 23.697], [4.739, 0.345, 23.982], [7.561, 7.342, 21.702], [7.766, 5.725, 19.742], [7.405, 9.089, 25.086], [3.624, 2.097, 23.695], [10.27, 5.646, 19.83], [8.874, 5.592, 23.697], [6.151, 2.089, 23.499], [8.549, 0.339, 25.508], [6.632, 0.411, 17.09], [9.029, 7.354, 20.291], [2.156, 9.093, 25.09], [1.166, 5.562, 21.36], [3.3, 3.847, 25.509], [10.153, 4.009, 14.904], [5.005, 3.803, 21.88], [8.549, 3.838, 25.506], [4.739, 3.848, 23.983], [8.554, 7.341, 25.514], [7.402, 2.088, 25.083], [3.726, 0.447, 20.139], [10.41, 1.817, 19.67], [5.067, 2.146, 19.887], [2.154, 2.096, 25.085], [3.742, 7.157, 20.0], [0.858, 3.846, 25.459], [8.876, 9.089, 23.696], [1.305, 9.04, 21.397], [5.042, 5.492, 19.978], [9.993, 7.341, 23.988], [9.989, 3.84, 23.983], [0.905, 9.084, 23.506], [7.404, 5.59, 25.086], [7.852, 8.985, 19.811], [6.42, 9.116, 21.377], [3.306, 7.348, 25.516], [1.162, 2.079, 21.35], [10.249, 7.268, 21.888], [3.776, 0.068, 17.939], [4.974, 0.37, 21.87], [6.152, 9.087, 23.502], [6.112, 7.341, 25.459], [3.754, 3.826, 20.167], [2.271, 3.83, 21.647], [6.108, 3.844, 25.457], [2.154, 5.596, 25.089], [2.829, 9.056, 19.986], [0.901, 2.089, 23.501], [10.217, 3.754, 21.699], [5.367, 9.373, 17.754], [6.152, 5.591, 23.501], [10.367, 9.009, 19.987], [0.902, 5.59, 23.503], [10.252, 0.382, 21.852], [4.702, 2.474, 16.106], [3.3, 0.347, 25.507], [8.873, 2.088, 23.693], [5.01, 7.47, 21.67], [0.862, 7.34, 25.464], [0.858, 0.345, 25.458], [7.544, 0.292, 21.676], [6.398, 5.619, 21.381], [4.642, 7.654, 18.263], [9.99, 0.34, 23.984], [2.784, 10.008, 16.303], [3.769, 4.097, 18.036], [0.054, 4.74, 16.483], [4.402, 9.374, 15.848], [7.895, 1.986, 19.904], [9.485, 6.003, 16.838], [1.696, 5.341, 16.615], [7.362, 2.221, 15.045], [1.845, 2.861, 16.016], [9.293, 7.884, 14.481], [7.259, 3.246, 17.604], [10.152, 3.379, 17.768], [0.416, 9.667, 13.14], [8.048, 9.502, 12.514], [10.032, 1.413, 15.852], [2.516, 5.552, 19.803], [9.549, 8.512, 12.969], [0.435, 5.011, 12.615], [6.511, 2.125, 16.501], [2.166, 0.474, 14.924], [5.44, 9.769, 19.714], [2.553, 2.124, 19.821], [3.397, 3.848, 16.352], [1.422, 0.548, 17.598], [1.821, 8.64, 16.432], [8.903, 3.872, 19.811], [4.019, 5.057, 15.357], [0.796, 2.139, 14.075], [0.076, 7.366, 11.964], [10.411, 1.388, 17.588], [7.5, 3.874, 21.512]]}, "structure_after_r2SCAN": {"cell_angstrom": [10.5, 10.5, 31.0], "elements": "Si O O Si O O Si O O O O O O O O O O O Si Si O Si O O O O Si Si O O Si O O Si Si O Si O Si Si O O O O Si Si O O O O O O O Si Si O O O Si Si Si O O Si O O O Si O O O Si O Hf Hf O Hf O O O Hf O O Hf O O O O O O Hf Hf Hf O O O O Hf O Hf Hf O O Hf Hf O O Hf O Hf Hf O Hf O Hf O Hf O O O O O Hf O O Hf O O O Hf O O O O O O O O O O O Hf O Hf Mo O Mo O O O O O O O O O O O O O Mo O Mo O O O Mo O O Pa O Pa O Mo O", "tags": "1101100101110010011011110110010001000101000001111001001000110110100010101112221221122122211212112222111212211222211211112211221211212112212211121111111111111111111111111111111", "positions_angstrom": [[4.337, 9.401, 11.663], [3.601, 6.617, 10.04], [6.627, 9.704, 5.628], [9.321, 1.5, 11.243], [1.622, 1.117, 12.162], [6.718, 4.893, 7.822], [4.509, 2.993, 8.535], [5.879, 2.944, 9.387], [7.6, 8.615, 7.92], [9.691, 1.453, 12.804], [5.658, 5.584, 11.678], [6.863, 9.702, 10.157], [5.556, 5.339, 5.484], [1.045, 4.351, 6.145], [4.067, 9.786, 10.102], [8.348, 3.036, 8.485], [1.243, 9.675, 5.759], [7.642, 4.599, 10.385], [1.987, 4.448, 12.374], [0.204, 8.68, 6.535], [4.794, 7.876, 11.913], [6.989, 10.421, 11.608], [2.967, 9.435, 12.495], [8.482, 6.252, 12.011], [4.457, 6.346, 7.604], [7.685, 1.337, 11.315], [4.24, 6.406, 11.529], [7.862, 9.688, 6.704], [9.864, 2.401, 6.448], [1.864, 3.815, 10.866], [4.021, 10.445, 8.644], [7.293, 3.114, 6.037], [2.915, 6.08, 5.511], [0.532, 3.736, 9.952], [3.371, 5.82, 8.667], [4.822, 3.277, 6.955], [7.117, 3.914, 9.065], [9.804, 0.402, 10.078], [1.555, 5.878, 6.401], [7.12, 5.926, 11.098], [3.652, 4.265, 9.084], [3.831, 10.454, 5.524], [1.917, 5.953, 7.982], [3.85, 1.557, 8.734], [6.113, 4.17, 6.483], [1.579, 10.059, 12.006], [6.967, 7.098, 10.005], [10.354, 5.268, 10.074], [5.497, 10.402, 12.216], [1.891, 1.73, 6.377], [5.171, 9.845, 7.663], [2.256, 3.371, 13.499], [8.015, 0.734, 7.193], [0.844, 2.901, 6.881], [10.08, 5.83, 11.576], [9.223, 9.119, 6.027], [2.683, 10.059, 7.809], [0.941, 3.118, 8.495], [10.421, 9.452, 9.643], [7.642, 8.465, 9.507], [2.395, 0.167, 6.322], [3.089, 5.657, 12.378], [8.866, -0.247, 18.013], [8.362, 2.306, 7.014], [1.238, 9.362, 10.563], [4.749, 7.971, 5.605], [0.517, 7.113, 6.143], [4.431, 6.442, 5.99], [9.186, 8.438, 10.061], [0.293, 8.938, 8.142], [9.876, 2.876, 10.651], [5.069, 9.499, 6.064], [1.921, -0.227, 21.673], [6.046, 1.472, 21.421], [8.655, -0.386, 20.217], [3.258, 8.5, 23.726], [4.376, 6.751, 24.014], [5.741, -0.252, 25.487], [1.92, 6.655, 21.649], [3.257, 5.005, 23.726], [4.374, -0.25, 24.012], [7.217, 6.767, 21.718], [7.431, 5.116, 19.773], [7.039, 8.494, 25.115], [3.258, 1.502, 23.724], [9.931, 5.058, 19.885], [8.509, 4.997, 23.726], [5.785, 1.494, 23.528], [8.183, -0.256, 25.537], [6.276, -0.44, 16.893], [8.68, 6.778, 20.311], [1.791, 8.498, 25.119], [0.828, 4.969, 21.408], [2.934, 3.252, 25.538], [10.242, 3.759, 14.993], [4.672, 3.204, 21.915], [8.183, 3.243, 25.536], [4.373, 3.253, 24.012], [8.188, 6.746, 25.543], [7.036, 1.494, 25.113], [3.369, -0.158, 20.188], [10.04, 1.312, 19.676], [4.72, 1.535, 19.943], [1.788, 1.5, 25.114], [3.375, 6.548, 20.043], [0.492, 3.251, 25.488], [8.51, 8.494, 23.726], [0.936, 8.449, 21.427], [4.689, 4.911, 20.049], [9.627, 6.746, 24.018], [9.623, 3.246, 24.013], [0.539, 8.489, 23.535], [7.038, 4.995, 25.115], [7.506, 8.406, 19.818], [6.06, 8.53, 21.4], [2.94, 6.753, 25.545], [0.816, 1.476, 21.396], [9.904, 6.697, 21.905], [3.391, -0.527, 17.965], [4.634, -0.247, 21.887], [5.787, 8.492, 23.531], [5.746, 6.746, 25.488], [3.419, 3.219, 20.26], [1.922, 3.231, 21.719], [5.742, 3.249, 25.486], [1.788, 5.001, 25.118], [2.457, 8.461, 20.022], [0.535, 1.494, 23.53], [9.863, 3.16, 21.711], [4.938, 8.702, 17.769], [5.786, 4.996, 23.53], [10.012, 8.434, 19.997], [0.536, 4.994, 23.532], [9.89, -0.193, 21.84], [4.646, 1.969, 16.012], [2.934, -0.248, 25.537], [8.508, 1.493, 23.722], [4.66, 6.884, 21.698], [0.497, 6.745, 25.494], [0.492, -0.25, 25.488], [7.199, -0.298, 21.664], [6.06, 5.044, 21.427], [4.21, 6.998, 18.254], [9.624, -0.255, 24.013], [2.372, 9.491, 16.356], [3.734, 3.455, 18.123], [0.11, 4.362, 16.642], [3.906, 8.73, 15.86], [7.529, 1.435, 19.911], [9.628, 5.7, 16.952], [1.798, 4.846, 16.778], [7.049, 1.111, 14.658], [1.89, 2.444, 15.967], [9.235, 7.737, 14.38], [7.399, 2.217, 17.195], [10.049, 2.997, 17.825], [0.312, 9.544, 13.024], [7.975, 9.402, 12.489], [9.86, 1.153, 15.834], [2.171, 4.916, 19.826], [9.464, 8.362, 12.864], [0.423, 4.955, 12.622], [6.365, 1.23, 16.207], [1.854, 0.032, 14.959], [5.067, 9.131, 19.708], [2.203, 1.534, 19.872], [3.447, 3.41, 16.425], [1.072, 0.158, 17.603], [1.298, 8.206, 16.468], [8.598, 3.294, 19.893], [4.193, 4.676, 15.601], [0.807, 1.883, 14.191], [0.157, 7.316, 11.876], [10.048, 0.963, 17.602], [7.169, 3.293, 21.531]]}, "run_times": ["melt and quench of 2 cells with the learned potential PET-MAD, 64 runs (175 atoms): 2,319 to 5,600 s each on 4 vCPUs (AMD EPYC, Intel Xeon).", "r²SCAN relaxation, 127 runs (175 atoms): 278 to 2,631 s each on 16 vCPUs (AMD EPYC, Intel Xeon).", "HSE06 single point, 4 runs (175 atoms): 526 to 1,227 s each on 16 vCPUs (AMD EPYC, Intel Xeon)."]}